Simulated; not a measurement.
{"film": "amorphous In–Zn oxide (In:Zn = 1:5)", "defect": "an oxygen vacancy", "method": "Plane-wave PAW DFT in VASP 6.6.1, with the potentials In_d, Ga_d_GW, Zn, O and H, at 450 eV, in a periodic amorphous cell of about 72 metal atoms, made self-consistent at the one k-point (¼, ¼, ¼). Each run begins with a rough one in PBEsol, which in a charged cell gives a BRMIX warning, as it starts from neutral atoms. Every run is a single point at a structure that r²SCAN relaxed in our DFT code, in a cell that a learned potential had quenched. A defect's structure is a minimum from a search about one site. It needn't be the lowest there, nor its charge the stable one. The cell has one defect for about 100 O, and a uniform background cancels any charge. Its O are matched to the perfect film's by the least movement, which also names any vacant site, and a distance from the defect is from the nearest of that site and its H. r²SCAN and LAK are meta-GGAs, and HSE06 is a screened hybrid. A shift is a core electron's binding energy, as XPS sees it, less its element's mean in the perfect cell. An initial-state shift has no hole, and is that of the depth of r²SCAN's 1s level, for the metals too. A shift with the hole comes from the cost in total energy of taking an electron from one atom's O 1s, In 3d, Ga 2p or Zn 2p shell and out of the cell, while the valence electrons relax, without spin, and the atoms and the other core electrons are held. That cost less the 1s level's depth is set against its mean over eight O, or two atoms of that metal, drawn at random from the perfect cell, and the difference is added to the initial-state shift. A defect's cell is aligned with the perfect one on the levels of the half of the atoms that lie furthest from the defect. The atoms described are any hydroxyl's O, the nearest metal to any H on metal and, where electrons are trapped, the nearby metal or pair of metals whose spheres gain most s electrons in r²SCAN. Beside an H, those must also match the metals that hold the electrons in our DFT code. If that leaves no O or no metal, the most changed one is added, which is that within 4 Å whose 1s level the defect moves most, up or down. In, Ga and Zn count as bonded to O within 2.65, 2.35 and 2.5 Å, and to H within 2.45, 2.2 and 2.25, and H to O within 1.3. Sites with no such form, which can be most of them, give no value. Two sites that lead to one form count once, and a quantity is over those that have it in all its methods.", "film's_making": "The film is modelled by 6 cubic, periodic and stoichiometric cells of 150 atoms, with no surface and no hydrogen of their own. A learned potential cooled each from a melt, at 30 K/ps from 1,900 to 700 K, at no pressure. Most compositions were cooled more slowly, but those like this one then tend to crystallise. 2 more of this film's cells were dropped for beginning to crystallise. r²SCAN relaxed the cells to zero pressure, though a cube keeps a shear stress of about 1 GPa, and aged them: it put a vacancy (neutral, and +2) or a proton at each O, or a hydride beside each metal atom, relaxed, undid that and relaxed again, and kept any form that was over 0.04 eV lower with no O–O or metal–metal bond. A wider search can still find lower ones. A sputtered or ALD film isn't made so, and its structure may differ.", "known_errors": "An initial-state shift can have the wrong sign beside a defect: in our first 450 or so defects, r²SCAN's hole added 0.4 to 1.0 eV at a hydroxyl, and took 0.3 to 1.0 eV from a metal with trapped electrons, 0.2 ± 0.1 from a hydride's metal and 0.1 ± 0.2 from an O beside a vacancy. Beside a charged defect that was alone, with no free carriers, the shifts would be roughly 0.2 eV higher for each positive charge and lower for each negative one, which can be 100% of them, and that isn't added. The few drawn atoms leave the zero of the shifts with a hole unsure by about 0.04 eV, or 8% of a shift of 0.5 eV. In five defects' cells, a cutoff of 600 eV or four k-points moved r²SCAN's shifts by at most 0.01 eV, or 2% of their mean size. Between gases, such shifts were within about 5% of those of PySCF with all electrons, though each metal had only two or three gases. No larger cell was tried, and no second code has repeated a film.", "lab_check": "Against hydroxyls' measured O 1s shifts in eight crystalline hydroxides and oxyhydroxides, r²SCAN's were 14% (0.16 eV) off on average, mostly too small, which passes our bar of 25%. LAK's and HSE06's were 12% off. In amorphous InGaZnO₄, ZnGa₂O₄ and ZnAl₂O₄, seven separations of O 1s from a metal's line, less the same in that metal's own oxide, were 92% (0.23 eV) off in r²SCAN, which misses that bar, though the sources themselves scatter by 0.1 to 0.3 eV. The shifts of metal–metal bonds in GaSe and InSe had the right sign and were 33% too small, but are too few for a test. No shift at a vacancy or a hydride was checked.", "summary_of": "XPS shifts", "density_g/cm³": 5.92, "cells": 6, "the In 3d shift of a metal with a share of the trapped electrons at charge 0, with the hole, in eV": {"values": 11, "how_many_of_those_are_of_a_form_that": {"is shallow in r²SCAN, and may ionise in a larger cell": 4, "leaves a lasting rearrangement of the film": 2}, "mean": {"r²SCAN": -0.28, "LAK": -0.29, "HSE06": -0.33}, "standard_deviation": {"r²SCAN": 0.29, "LAK": 0.3, "HSE06": 0.36}, "least": {"r²SCAN": -0.97, "LAK": -1.03, "HSE06": -1.18}, "most": {"r²SCAN": 0.06, "LAK": 0.05, "HSE06": 0.11}, "mean_by_the_atom's_neighbours,_or_for_a_hydroxyl's_H_by_its_O's": {"3 O (5 values)": {"r²SCAN": -0.15, "LAK": -0.15, "HSE06": -0.16}, "4 O (5 values)": {"r²SCAN": -0.4, "LAK": -0.42, "HSE06": -0.48}}}, "the O 1s shift of the most changed O within 4 Å at charge +2, with the hole, in eV": {"values": 25, "how_many_of_those_are_of_a_form_that": {"leaves a lasting rearrangement of the film": 9, "lies over another that a wider search found at its site": 2, "relaxes to another structure in HSE06": 1}, "mean": {"r²SCAN": 0.33, "LAK": 0.35, "HSE06": 0.36}, "standard_deviation": {"r²SCAN": 0.39, "LAK": 0.41, "HSE06": 0.42}, "least": {"r²SCAN": -0.67, "LAK": -0.68, "HSE06": -0.68}, "most": {"r²SCAN": 0.87, "LAK": 0.9, "HSE06": 0.92}, "mean_by_the_atom's_neighbours,_or_for_a_hydroxyl's_H_by_its_O's": {"In2Zn2 (3 values)": {"r²SCAN": 0.13, "LAK": 0.16, "HSE06": 0.19}, "InZn3 (11 values)": {"r²SCAN": 0.34, "LAK": 0.36, "HSE06": 0.38}, "Zn4 (9 values)": {"r²SCAN": 0.36, "LAK": 0.37, "HSE06": 0.37}}}, "the O 1s shift of the most changed O within 4 Å at charge 0, with the hole, in eV": {"values": 24, "how_many_of_those_are_of_a_form_that": {"is shallow in r²SCAN, and may ionise in a larger cell": 10, "leaves a lasting rearrangement of the film": 3}, "mean": {"r²SCAN": -0.02, "LAK": -0.04, "HSE06": -0.04}, "standard_deviation": {"r²SCAN": 0.34, "LAK": 0.34, "HSE06": 0.35}, "least": {"r²SCAN": -0.66, "LAK": -0.65, "HSE06": -0.66}, "most": {"r²SCAN": 0.54, "LAK": 0.54, "HSE06": 0.58}, "mean_by_the_atom's_neighbours,_or_for_a_hydroxyl's_H_by_its_O's": {"InZn3 (9 values)": {"r²SCAN": -0.01, "LAK": -0.02, "HSE06": -0.02}, "Zn4 (8 values)": {"r²SCAN": 0.12, "LAK": 0.1, "HSE06": 0.1}}}, "the Zn 2p shift of a metal with a share of the trapped electrons at charge 0, with the hole, in eV": {"values": 28, "how_many_of_those_are_of_a_form_that": {"is shallow in r²SCAN, and may ionise in a larger cell": 11, "leaves a lasting rearrangement of the film": 2}, "mean": {"r²SCAN": 0.06, "LAK": 0.01, "HSE06": 0.0}, "standard_deviation": {"r²SCAN": 0.3, "LAK": 0.32, "HSE06": 0.33}, "least": {"r²SCAN": -0.46, "LAK": -0.52, "HSE06": -0.65}, "most": {"r²SCAN": 0.73, "LAK": 0.73, "HSE06": 0.73}, "mean_by_the_atom's_neighbours,_or_for_a_hydroxyl's_H_by_its_O's": {"2 O (4 values)": {"r²SCAN": 0.55, "LAK": 0.54, "HSE06": 0.55}, "3 O (24 values)": {"r²SCAN": -0.02, "LAK": -0.08, "HSE06": -0.09}}}, "the Zn 2p shift of the most changed metal within 4 Å at charge +2, with the hole, in eV": {"values": 24, "how_many_of_those_are_of_a_form_that": {"leaves a lasting rearrangement of the film": 8, "lies over another that a wider search found at its site": 2, "relaxes to another structure in HSE06": 1}, "mean": {"r²SCAN": 0.62, "LAK": 0.63, "HSE06": 0.68}, "standard_deviation": {"r²SCAN": 0.31, "LAK": 0.31, "HSE06": 0.34}, "least": {"r²SCAN": -0.07, "LAK": -0.08, "HSE06": -0.07}, "most": {"r²SCAN": 1.11, "LAK": 1.12, "HSE06": 1.21}, "mean_by_the_atom's_neighbours,_or_for_a_hydroxyl's_H_by_its_O's": {"3 O (16 values)": {"r²SCAN": 0.78, "LAK": 0.79, "HSE06": 0.86}, "4 O (8 values)": {"r²SCAN": 0.3, "LAK": 0.32, "HSE06": 0.32}}}, "the change from the perfect film in the mean initial-state shift of the O within 4 Å of the defect at charge +2, in eV": {"values": 25, "how_many_of_those_are_of_a_form_that": {"leaves a lasting rearrangement of the film": 9, "lies over another that a wider search found at its site": 2, "relaxes to another structure in HSE06": 1}, "mean": {"r²SCAN": 0.18}, "standard_deviation": {"r²SCAN": 0.13}, "least": {"r²SCAN": -0.17}, "most": {"r²SCAN": 0.37}}, "the change from the perfect film in the mean initial-state shift of the O within 4 Å of the defect at charge 0, in eV": {"values": 24, "how_many_of_those_are_of_a_form_that": {"is shallow in r²SCAN, and may ionise in a larger cell": 10, "leaves a lasting rearrangement of the film": 3}, "mean": {"r²SCAN": 0.07}, "standard_deviation": {"r²SCAN": 0.07}, "least": {"r²SCAN": -0.04}}, "the change from the perfect film in the number of the cell's O with an initial-state shift of over +0.8 eV at charge +2": {"values": 25, "how_many_of_those_are_of_a_form_that": {"leaves a lasting rearrangement of the film": 9, "lies over another that a wider search found at its site": 2, "relaxes to another structure in HSE06": 1}, "mean": {"r²SCAN": 0.48}, "standard_deviation": {"r²SCAN": 0.92}, "least": {"r²SCAN": -1.0}, "most": {"r²SCAN": 3.0}}, "the change from the perfect film in the number of the cell's O with an initial-state shift of over +0.8 eV at charge 0": {"values": 24, "how_many_of_those_are_of_a_form_that": {"is shallow in r²SCAN, and may ionise in a larger cell": 10, "leaves a lasting rearrangement of the film": 3}, "mean": {"r²SCAN": 0.17}, "standard_deviation": {"r²SCAN": 0.38}, "least": {"r²SCAN": 0.0}, "most": {"r²SCAN": 1.0}}}